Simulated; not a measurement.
{"formula": "CaZnOS", "space_group": "P6_3mc", "property": "relaxed structure and ground state", "method": {"name": "r²SCANh", "program": "dft", "in_general": "The crystal is relaxed with density functional theory in a plane-wave PAW code, using r²SCANh, a hybrid of r²SCAN with a tenth of exact exchange, with spin. DFT starts from a learned potential's guess (PET-MAD or PET-OMat) where that lies near the starting structure, and from the starting structure too where the guess goes far. A few collinear magnetic orders are tried wherever a moment survives, and the relaxation keeps the starting symmetry unless such an order lowers it. All this is at 0 K, for perfectly ordered crystals, without zero-point energy, spin–orbit coupling, a Hubbard U or long-range dispersion forces. Here r²SCAN relaxes each crystal first and searches its magnetic orders. r²SCANh then relaxes it again on a coarser k-mesh, and its energy is corrected to the usual mesh by the change that r²SCAN shows between the two. That leaves an error of about 2 meV per atom in an insulator, and up to 20 in a metal. Where both functionals give a crystal no moments and a gap of over 0.15 eV, and r²SCAN shows that the coarser mesh displaces its structure, that is corrected in the same way."}, "values": {"volume_Å3_per_atom": 17.25, "density_g_per_cm3": 3.7, "formation_energy_eV_per_atom": -2.118, "band_gap_eV": 4.07, "least_direct_gap_eV": 4.07, "magnetic_order": "none"}, "structure": {"cell": {"a": 3.751, "c": 11.322}, "sites": [["Ca", "2b", "1/3", "2/3", 0], ["Zn", "2a", 0, 0, 0.2289], ["O", "2a", 0, 0, 0.0617], ["S", "2b", "1/3", "2/3", 0.3109]], "relaxed_in": "r²SCANh", "starting_structure": "a calculated one from the Materials Project", "before_relaxation": {"space_group": "P6_3mc", "cell": {"a": 3.779, "c": 11.515}, "sites": [["Ca", "2b", "1/3", "2/3", 0], ["Zn", "2a", 0, 0, 0.2287], ["O", "2a", 0, 0, 0.0609], ["S", "2b", "1/3", "2/3", 0.3107]]}}, "notes_on_the_results": {"notes": ["Relaxed CaZnOS: space group P6_3mc, 8 atoms in the primitive cell, 17.25 Å³ per atom, 3.70 g/cm³", "Neighbours: Ca has 3 O at 2.28 Å and 3 S at 3.05 Å [CaO₃S₃ octahedron, angles 76 to 111°; 1 more S at 3.52 Å]. Zn has 1 O at 1.89 Å and 3 S at 2.36 Å [ZnOS₃ tetrahedron, angles 106 to 113°]. O has 1 Zn at 1.89 Å and 3 Ca at 2.28 Å. S has 3 Zn at 2.36 Å and 3 Ca at 3.05 Å. The shortest Ca–Zn distance is 3.38 Å, Ca–Ca 3.75 Å and Zn–Zn 3.75 Å.", "Formation energy: −2.118 eV per atom, from fcc Ca (space group Fm-3m), hcp Zn (space group P6_3/mmc), O₂ molecules and orthorhombic S₈ (space group Fddd).", "Magnetism: no moments.", "r²SCAN had relaxed the crystal to 17.26 Å³ per atom.", "Band gap (r²SCANh): 4.07 eV, direct, at Γ. On this structure r²SCAN's gap is 3.39 eV, and direct."]}, "run_times": {"this_calculation": ["r²SCAN single point, 4 runs (8 atoms): from 3 s (32 k-points) to 9 s (400 k-points) on 4 vCPUs (AMD EPYC), summing to 27 s.", "r²SCAN relaxation (8 atoms, 72 k-points, 5 steps): 8 s on 4 vCPUs (AMD EPYC).", "r²SCANh relaxation (8 atoms, 32 k-points, 4 steps): 13 s on 16 vCPUs (AMD EPYC).", "r²SCAN single point with band energies, 2 runs (8 atoms, 72 k-points): 5 s (bands at 3 k-points) and 14 s (bands at 63 k-points) on 4 vCPUs (Intel Xeon).", "r²SCANh single point (8 atoms, 50 k-points): 5 s on 16 vCPUs (AMD EPYC).", "Together these used 8.4 vCPU-minutes."]}}